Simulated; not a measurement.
{"formula": "CuAs2O4", "space_group": "P4_2/mbc", "property": "relaxed structure and ground state", "method": {"name": "optB88-vdW", "program": "VASP 6.6.1", "in_general": "The crystal is relaxed with density functional theory in VASP, a plane-wave PAW code, using optB88-vdW, a nonlocal van der Waals functional, with spin. DFT starts from a learned potential's guess (PET-MAD or PET-OMat) where that lies near the starting structure, and from the starting structure too where the guess goes far. A few collinear magnetic orders are tried wherever a moment survives, and the relaxation keeps the starting symmetry unless such an order lowers it. All this is at 0 K, for perfectly ordered crystals, without zero-point energy, spin–orbit coupling or a Hubbard U. VASP gives the energies, forces and stresses, and our own optimiser moves the atoms and the cell, with the stress corrected for the finite cutoff."}, "caution": "Some of these results are doubtful; see the notes after them.", "values": {"volume_Å3_per_atom": 15.15, "density_g_per_cm3": 4.34, "formation_energy_eV_per_atom": -1.134, "band_gap_eV": 0.74, "least_direct_gap_eV": 1.15, "magnetic_order": "ferromagnetic", "net_spin_moment_μB_per_formula_unit": 1.0, "largest_atomic_spin_moment_μB": 0.62}, "structure": {"cell": {"a": 8.687, "c": 5.622}, "sites": [["Cu", "4d", 0, 0.5, 0.25], ["As", "8h", 0.1587, 0.2017, 0], ["O", "8g", 0.2023, 0.7023, 0.25], ["O", "8h", 0.1256, 0.4056, 0]], "relaxed_in": "optB88-vdW", "starting_structure": "a measured one from the Crystallography Open Database", "before_relaxation": {"space_group": "P4_2/mbc", "cell": {"a": 8.592, "c": 5.573}, "sites": [["Cu", "4d", 0, 0.5, 0.25], ["As", "8h", 0.1613, 0.2008, 0], ["O", "8g", 0.2034, 0.7034, 0.25], ["O", "8h", 0.1246, 0.4029, 0]]}}, "measured": ["Measured at an unlisted temperature: a = 8.592 Å and c = 5.573 Å (Pertlik, Mineralogy and Petrology, 1975; COD 9009582). The relaxed volume is 3.1% larger. In the measured cell, the relaxed fractional coordinates put every atom within 0.03 Å of its measured place."], "notes_on_the_results": {"notes": ["Relaxed CuAs₂O₄: space group P4_2/mbc, 28 atoms in the primitive cell, 15.15 Å³ per atom, 4.34 g/cm³", "Neighbours: Cu has 6 O (4 at 1.96 and 2 at 2.49 Å) [CuO₆ octahedron, uneven bonds, angles 84 to 96°]. As has 3 O (1 at 1.79 and 2 at 1.85 Å) [AsO₃ trigonal pyramid]. O1 has 2 As at 1.85 Å (125° apart) and 1 Cu at 2.49 Å. O2 has 1 As at 1.79 Å and 2 Cu at 1.96 Å. The shortest Cu–Cu distance is 2.81 Å.", "Formation energy: −1.134 eV per atom, from fcc Cu (space group Fm-3m), grey As (space group R-3m) and O₂ molecules.", "Magnetism: undecided, since the lowest states are too close to rank with confidence. One has opposed spins and no net moment, and the results here are for another, which is ferromagnetic, with a net moment of 1.00 μB per formula unit (μ₀M = 0.110 T). The moments within atomic spheres, whose radii are about 0.4 of each atom's shortest bond and so grow with it, are Cu 0.62, O2 0.15 μB.", "No state is clearly lower than this one, of those found from 11 collinear starts. On the structure relaxed from parallel spins, rougher runs with fewer k-points give the states these energies in meV per Cu, by the share of Cu–Cu pairs that are opposed: parallel, 0; half at 2.81 Å and none at 6.14 Å, +0.3; half at 2.81 Å and all at 6.14 Å, +0.5; half at 2.81 Å and half at 6.14 Å, +1.7; all at 2.81 Å and all at 6.14 Å, +6.0. With each relaxed and with the full k-points, the best other state lies 1.3 meV per Cu lower. That is within these runs' error, and here parallel spins are shown. The gap depends on the order: in optB88-vdW and on the same k-points, the other state, with opposed spins and no net moment, has a gap that is 0.19 eV wider. The list leaves out further states, from +3.3 up.", "Band gap (optB88-vdW): 0.74 eV, from the top of the valence bands at M in the majority spin to the bottom of the conduction bands at a point near k = (0.5, 0.5, 0.45) in the other. The least direct gap within one spin is 1.15 eV, at a point near k = (0, 0, 0.33). Here k is in the reciprocal axes of the conventional cell."]}, "run_times": {"this_calculation": ["VASP, optB88-vdW single point, 15 runs: from 77 s (28 atoms, 24 k-points, light settings) to 16 min (56 atoms, 12 k-points, spin-polarised, light settings) on 32 vCPUs, summing to 80 min.", "The learned potential PET-OMat, finite-difference Hessian to precondition DFT's relaxation, 6 runs: from 9 s (28 atoms) to 14 s (56 atoms) on 4 vCPUs (AMD EPYC), summing to 65 s.", "VASP, optB88-vdW relaxation, 6 runs (spin-polarised): from 7.7 min (28 atoms, 54 k-points, 3 steps) to 72 min (56 atoms, 36 k-points, 3 steps) on 32 vCPUs (AMD EPYC), summing to 3.0 h.", "VASP, optB88-vdW single point with band energies (28 atoms, 72 k-points, bands at 77 k-points, spin-polarised): 11 min on 32 vCPUs (AMD EPYC).", "Together these used 146 vCPU-hours."]}}